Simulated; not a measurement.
{"formula": "CsMn5Se8", "space_group": "C2/m", "property": "relaxed structure and formation energy", "method": {"name": "r²SCAN", "program": "dft", "known_error": "On magnetic metals in our tests, it missed measured formation enthalpies by 0.08 eV per atom and volumes by 2% on average. Its competing phases and elements may have used any of our builds. Put on one zero, their energies agreed within 0.13 meV per atom in nine of ten, but about one magnetic run in fifty ended in another state."}, "notes": ["A learned potential took the relaxation's first steps, and DFT finished it. No distortion of lower symmetry was looked for, except any that an order of spins or orbitals brings, so the crystal may be unstable against one.", "The hull is built from a list of measured and predicted phases of these elements, in the same method. Most of those were relaxed by a learned potential and then loosely by DFT, which in a few left the potential's cell as it was.", "In our tests the cohesive energies of 22 transition metals missed by 0.4 eV per atom on average, and a compound carries its elements' errors in proportion.", "The states at the Fermi level are averaged over about 0.1 eV.", "A label such as Mn1 counts that element's sites, in the structure's order.", "Our list of phases has no other structure of this formula, so none was compared.", "Without a U, r²SCAN can turn an insulating sulfide or selenide with moments into a metal, as r²SCAN did GaV₄S₈ in our tests, though most such metals had no gap in HSE06 either.", "r²SCAN can give a metal moments that are too large, or that the real one lacks, and can choose the wrong order.", "r²SCAN's large moments on Mn made several metals' volumes over 5% too large in our tests."], "structure": {"cell": {"a": 19.157, "b": 3.765, "c": 9.281, "beta": 104.5}, "sites": [["Cs", "2a", 0, 0, 0], ["Mn", "2d", 0, 0.5, 0.5], ["Mn", "4i", 0.1595, 0, 0.4826], ["Mn", "4i", 0.2054, 0, 0.8404], ["Se", "4i", 0.0732, 0, 0.6566], ["Se", "4i", 0.261, 0, 0.3425], ["Se", "4i", 0.3319, 0, 0.0104], ["Se", "4i", 0.4139, 0, 0.6653]], "relaxed_in": "r²SCAN", "before_relaxation": {"source": "a calculated one from the Alexandria database", "space_group": "C2/m", "cell": {"a": 19.083, "b": 3.732, "c": 9.292, "beta": 105.44}, "sites": [["Cs", "2a", 0, 0, 0], ["Mn", "2d", 0, 0.5, 0.5], ["Mn", "4i", 0.1606, 0, 0.4935], ["Mn", "4i", 0.205, 0, 0.8379], ["Se", "4i", 0.0723, 0, 0.6603], ["Se", "4i", 0.2588, 0, 0.3416], ["Se", "4i", 0.3317, 0, 0.0123], ["Se", "4i", 0.4118, 0, 0.6579]]}}, "values": {"formation_energy_eV_per_atom": -0.874, "energy_above_hull_meV_per_atom": 19, "cohesive_energy_eV_per_atom": 3.52, "band_gap_eV": 0.0, "states_at_fermi_level_per_eV_per_atom": 0.48, "unenhanced_sommerfeld_coefficient_mJ_per_K2_per_mol_of_atoms": 1.12, "density_g_per_cm3": 5.33, "volume_Å3_per_atom": 23.15, "magnetic_order": "ferromagnetic", "kind_of_order_is_decided_in_this_method": true, "net_moment_μB_per_formula_unit": 20.0, "dimensions_of_bonding": 3, "is_polar": false, "nearest_neighbours_Å": {"Mn–Se": 2.52, "Cs–Se": 3.65}, "neighbours": {"Cs": "10 Se (4 at 3.65, 4 at 3.75 and 2 at 3.79 Å) and 2 Cs at 3.77 Å", "Mn1": "6 Se (2 at 2.52 and 4 at 2.57 Å) [MnSe₆ octahedron, angles 86 to 94°]", "Mn2 and Mn3": "6 Se at 2.54 to 2.72 Å [MnSe₆ octahedron, angles 85 to 96°]", "Se1": "4 Mn (2 at 2.57, 1 at 2.58 and 1 at 2.68 Å) and 1 Cs at 3.79 Å", "Se2": "5 Mn (1 at 2.60, 2 at 2.69 and 2 at 2.72 Å)", "Se3 and Se4": "3 Mn at 2.52 to 2.54 Å and 2 Cs at 3.65 to 3.75 Å"}, "shortest_distances_of_other_pairs_Å": {"Mn–Mn": 3.22}, "lowest_mixture_of_other_formulas": [{"formula": "MnSe2", "space_group": "P-3m1", "share_of_atoms": 0.536, "formation_energy_eV_per_atom": -0.675, "structure_is_by_analogy": true}, {"formula": "Cs2Mn3Se4", "space_group": "Ibam", "share_of_atoms": 0.321, "formation_energy_eV_per_atom": -1.235, "structure_is_from": "the Materials Project"}, {"formula": "MnSe", "space_group": "F-43m", "share_of_atoms": 0.143, "formation_energy_eV_per_atom": -0.94, "structure_is_from": "the Materials Project"}], "energy_above_that_mixture_meV_per_atom": 19}, "notes_on_the_results": {"notes": ["Through its 6 Se, Mn1 shares edges with 6 Mn, and corners with 4 Mn (Mn–Se–Mn 131°). Through its 6 Se, Mn2 shares a face with 1 Mn, edges with 6 Mn, and corners with 4 Mn (Mn–Se–Mn 130 to 132°). Through its 6 Se, Mn3 shares a face with 1 Mn, edges with 4 Mn, and corners with 6 Mn (Mn–Se–Mn 130 to 132°). That count leaves out Cs.", "The formation energy is relative to bcc Cs, antiferromagnetic δ-Mn (lower in r²SCAN than its usual form) and trigonal Se.", "The MnSe₂ in the mixture lies 46 meV per atom below a measured form, which is in space group Pa-3 (COD 1010097).", "The MnSe in the mixture lies 40 meV per atom below its usual form, which is in space group Fm-3m (COD 1541251).", "The relaxed crystal is itself among the listed phases, one built by analogy with a form of CsCr₅Se₈."]}, "run_times": {"relaxation_and_ground_state": ["The learned potential PET-OMat, first guess at the structure, which DFT may not use (14 atoms): 9 s on 4 vCPUs (AMD EPYC).", "r²SCAN single point (14 atoms, 36 k-points, spin-polarised): 32 s on 4 vCPUs (Intel Xeon).", "r²SCAN single point, 34 runs (spin-polarised): from 16 s (14 atoms, 150 k-points, light settings) to 1.9 min (56 atoms, 60 k-points, light settings) on 16 vCPUs, summing to 23 min.", "r²SCAN relaxation, 3 runs (spin-polarised): from 37 s (14 atoms, 144 k-points, 5 steps) to 2.9 min (28 atoms, 72 k-points, 7 steps) on 16 vCPUs (Intel Xeon), summing to 4.8 min.", "r²SCAN single point with band energies, 3 runs (14 atoms, 432 k-points, spin-polarised): from 28 s (bands at 49 k-points) to 2.9 min (bands at 15 k-points) on 16 vCPUs, summing to 5.2 min.", "Together these used 9.0 vCPU-hours."]}}